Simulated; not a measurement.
{"material": "amorphous Hf₀.₉Lu₀.₁O₁.₉₅ on monolayer MoTe₂", "family": "amorphous insulators on monolayer channels", "design": {"channel": "MoTe2", "host": "Hf", "guest": "Lu", "share": 0.1, "nitrogen": 0}, "what": "one periodic stack of amorphous Hf₀.₉Lu₀.₁O₁.₉₅ and monolayer MoTe₂, with two interfaces", "formula": "Hf41Lu4Mo12H8O92Te24", "method": "A stack is periodic, with one perfect trigonal prismatic sheet of 12 formula units between the two faces of a film of the insulator. The film was melted and quenched alone by the learned potential PET-MAD, with every mass set to 25 u, and four hydrogens on each face, which extra anions balance (two H₂O in an oxide). Restraints kept it within 21 Å, the anions apart, and each hydrogen on an anion near its face. That potential, with D3's dispersion, laid the sheet on the film and set the stack's height. Then r²SCAN+rVV10 relaxed its atoms for up to about eight steps at Γ, and r²SCAN at one other k-point lined up the sheet and the film's middle by the potentials at their atoms. The insulator's edges are medians over 6 cells of the glass alone, which PET-MAD quenched and r²SCAN relaxed. They are from PBE0 with 1/ε∞ of exact exchange, in one snapshot of PET-MAD's zero-point and 300 K vibrations. The sheet is cut from the 2H crystal, as r²SCAN+rVV10 relaxes that. Its edges are the free sheet's in HSE06, each moved as spin–orbit coupling moves r²SCAN's. The code is our DFT code, but for the crystal, the spin–orbit shifts and the glass's ε∞, which are VASP's.", "check_against_measurements": {"summary": "This method failed its check, against 20 barriers for holes by photoemission on MoS₂ and WS₂ of one or more layers. A change of insulator was 1.31 eV off (root mean square), where 0.5 was allowed and predicting no change gives 1.28. The values were 1.0 eV off, and the worst, one each of TiO₂ and ZnO, 2.5 eV. Three changes of channel on silica were 0.95 eV off, against 0.57. Six conduction edges by internal photoemission were from 0.4 eV too low to 1.4 eV too high. These figures are from before hydrogen was tethered to the anions in the melt. The channel's gap, which the barrier for electrons subtracts, is unchecked, as are the density, the permittivity and the bonds.", "properties": {}}, "caveats": ["The barriers rest on the dipoles of the film's faces, which the potential and the assumed amount of hydrogen set, and the standard errors leave that out. The potential feels no long-range field, and nothing keeps a film unpolarised. So a stack's barriers are for the film's middle, between faces whose own can differ by 2 eV. An insulator that is grown on a sheet may meet it quite differently, and its screening of the sheet's gap isn't included.", "A stack has a gap if r²SCAN gives it over 0.3 eV at its one k-point. The others are averaged in, and the mean is unsound if they are the majority.", "By our own rule, a cell is partly crystallised if its cations' strongest Bragg peak is over half a perfect crystal's. Glassy ones have 0.15 to 0.4 of it, and some lie between.", "The hybrid's gaps of these glasses can miss those of real films by about 2 eV either way. Silica's is 9.9 eV against a measured 8.9 (Afanas'ev and Stesmans, 2000).", "The quick quench leaves defects in some films, such as molecules of water, or silicon with under four anions."], "this_stack": {"electron_barrier_ev": 1.608, "hole_barrier_ev": 3.203, "r2scan_gap_at_one_k_point_ev": 1.529}, "mean_of_all_stacks": {"electron_barrier_ev": 1.745, "hole_barrier_ev": 3.071, "percent_with_a_gap": 100.0}, "partly_crystallised": false, "strongest_bragg_peak_of_the_cations": 0.273, "closest_pair_across_without_hydrogen": {"atoms": "Te–O", "angstrom": 3.27}, "hydrogens_on_no_anion": 0, "oxygens_with_two_or_more_hydrogens": 0, "quench_ps": 13.8, "structure_from_learned_potential": {"lattice_angstrom": [[12.271, 0.0, 0.0], [-6.135, 10.627, 0.0], [0.0, 0.0, 26.761]], "sites_fractional": [["Mo", 0.1731, 0.6681, 0.0666], ["Te", 0.8388, 0.3318, 0.0003], ["Te", 0.8392, 0.3328, 0.1352], ["Mo", 0.3397, 0.9997, 0.0674], ["Te", 0.0047, 0.666, 0.0], ["Te", 0.006, 0.6663, 0.134], ["Mo", 0.1738, 0.1662, 0.0676], ["Te", 0.8385, 0.8326, 0.9999], ["Te", 0.8385, 0.8327, 0.1343], ["Mo", 0.3405, 0.5003, 0.0667], ["Te", 0.0069, 0.1664, 0.0017], ["Te", 0.0049, 0.1645, 0.1337], ["Mo", 0.5055, 0.8326, 0.0675], ["Te", 0.172, 0.4992, 1.0], ["Te", 0.1746, 0.5026, 0.1328], ["Mo", 0.5057, 0.3327, 0.0675], ["Te", 0.1726, 0.9993, 0.0003], ["Te", 0.1726, 0.9992, 0.1345], ["Mo", 0.6722, 0.6663, 0.0673], ["Te", 0.3396, 0.3324, 0.0001], ["Te", 0.3392, 0.3336, 0.1346], ["Mo", 0.8374, 0.9982, 0.0672], ["Te", 0.5066, 0.6671, 0.9997], ["Te", 0.5057, 0.666, 0.1345], ["Mo", 0.6727, 0.1664, 0.0678], ["Te", 0.3402, 0.8338, 0.9999], ["Te", 0.3389, 0.8329, 0.1346], ["Mo", 0.839, 0.4986, 0.0674], ["Te", 0.5066, 0.1662, 0.0004], ["Te", 0.5059, 0.1663, 0.1347], ["Mo", 0.0054, 0.8331, 0.0673], ["Te", 0.6723, 0.499, 0.0004], ["Te", 0.6725, 0.4993, 0.1344], ["Mo", 0.0051, 0.3332, 0.0676], ["Te", 0.6711, 0.999, 0.0004], ["Te", 0.6721, 0.9993, 0.1347], ["Lu", 0.7937, 0.8316, 0.7473], ["O", 0.9167, 0.9218, 0.5837], ["O", 0.538, 0.1971, 0.5143], ["O", 0.0948, 0.9047, 0.644], ["Hf", 0.5004, 0.3591, 0.6153], ["O", 0.6144, 0.3861, 0.3806], ["Hf", 0.8376, 0.0799, 0.479], ["O", 0.4898, 0.6738, 0.4953], ["O", 0.1713, 0.526, 0.3335], ["O", 0.713, 0.6796, 0.5733], ["O", 0.8446, 0.1524, 0.6506], ["O", 0.5561, 0.4974, 0.6691], ["O", 0.3514, 0.7989, 0.6525], ["O", 0.0274, 0.1114, 0.6759], ["O", 0.636, 0.2521, 0.2712], ["Hf", 0.2849, 0.9628, 0.3955], ["Hf", 0.7854, 0.038, 0.827], ["Hf", 0.6307, 0.5433, 0.5197], ["O", 0.5757, 0.2799, 0.6618], ["O", 0.8573, 0.5432, 0.7289], ["O", 0.9321, 0.6582, 0.6191], ["O", 0.2921, 0.3763, 0.6283], ["O", 0.3802, 0.7413, 0.294], ["O", 0.5633, 0.3598, 0.7593], ["O", 0.5183, 0.7133, 0.8416], ["O", 0.6538, 0.4235, 0.5713], ["O", 0.8626, 0.6638, 0.4015], ["Hf", 0.2508, 0.3739, 0.6973], ["Hf", 0.5326, 0.8481, 0.6365], ["Hf", 0.2424, 0.6824, 0.7177], ["O", 0.5961, 0.0335, 0.6365], ["Hf", 0.2257, 0.4157, 0.3683], ["Hf", 0.8591, 0.2702, 0.3884], ["O", 0.4165, 0.5016, 0.3815], ["Lu", 0.4901, 0.6745, 0.7654], ["Hf", 0.3328, 0.1021, 0.5266], ["O", 0.7275, 0.7115, 0.479], ["Hf", 0.7804, 0.485, 0.4137], ["O", 0.9028, 0.959, 0.488], ["O", 0.0863, 0.6156, 0.4667], ["O", 0.2368, 0.2615, 0.4017], ["O", 0.5184, 0.8726, 0.5584], ["O", 0.8755, 0.4064, 0.6464], ["O", 0.3279, 0.5499, 0.7245], ["O", 0.4657, 0.4576, 0.5591], ["Hf", 0.462, 0.8671, 0.3454], ["O", 0.0785, 0.3474, 0.7121], ["O", 0.9565, 0.1897, 0.7993], ["O", 0.5775, 0.1188, 0.7227], ["Hf", 0.1068, 0.1156, 0.3593], ["O", 0.4221, 0.2924, 0.3271], ["O", 0.7982, 0.0803, 0.4047], ["O", 0.853, 0.2605, 0.3147], ["O", 0.0801, 0.212, 0.5667], ["O", 0.759, 0.862, 0.8281], ["Hf", 0.7885, 0.9494, 0.3565], ["Hf", 0.0025, 0.8207, 0.5773], ["O", 0.6768, 0.8905, 0.4752], ["O", 0.1778, 0.8007, 0.7051], ["O", 0.9514, 0.2729, 0.472], ["Hf", 0.9378, 0.0898, 0.6049], ["O", 0.25, 0.7842, 0.3786], ["Hf", 0.5325, 0.2051, 0.3304], ["Hf", 0.7427, 0.3524, 0.5284], ["Hf", 0.4289, 0.3416, 0.4067], ["O", 0.3463, 0.2102, 0.589], ["Hf", 0.0152, 0.5554, 0.6015], ["O", 0.3916, 0.0109, 0.581], ["O", 0.7815, 0.7066, 0.6849], ["O", 0.9285, 0.4667, 0.387], ["O", 0.6472, 0.6349, 0.768], ["Hf", 0.4526, 0.1947, 0.727], ["O", 0.3106, 0.2365, 0.4944], ["O", 0.4065, 0.8037, 0.7577], ["O", 0.1116, 0.8629, 0.4337], ["O", 0.2015, 0.0316, 0.352], ["O", 0.5927, 0.7752, 0.6975], ["Hf", 0.9249, 0.1721, 0.7184], ["O", 0.7097, 0.7753, 0.3825], ["O", 0.9284, 0.4423, 0.5397], ["O", 0.7524, 0.4988, 0.4866], ["O", 0.9415, 0.064, 0.3087], ["O", 0.9603, 0.9684, 0.3935], ["Hf", 0.123, 0.601, 0.3902], ["O", 0.3193, 0.7501, 0.5036], ["O", 0.9869, 0.8873, 0.7405], ["Hf", 0.083, 0.4537, 0.4966], ["O", 0.4272, 0.1643, 0.4107], ["O", 0.841, 0.1018, 0.8943], ["O", 0.7981, 0.0072, 0.7498], ["Hf", 0.4979, 0.856, 0.4727], ["O", 0.5342, 0.4851, 0.4542], ["O", 0.1605, 0.5516, 0.5635], ["O", 0.1062, 0.5674, 0.6655], ["O", 0.4616, 0.6616, 0.61], ["O", 0.8016, 0.0497, 0.5524], ["O", 0.4733, 0.7572, 0.4058], ["O", 0.179, 0.2806, 0.3097], ["O", 0.6337, 0.0594, 0.4911], ["Lu", 0.1441, 0.0413, 0.7034], ["O", 0.4803, 0.9634, 0.4163], ["Hf", 0.9225, 0.8185, 0.4426], ["Hf", 0.6775, 0.5182, 0.7284], ["O", 0.0301, 0.323, 0.2272], ["O", 0.3908, 0.0678, 0.7832], ["Hf", 0.7155, 0.2211, 0.6624], ["Hf", 0.4929, 0.9898, 0.7742], ["Hf", 0.5678, 0.0597, 0.5628], ["O", 0.7508, 0.3043, 0.4538], ["O", 0.3269, 0.9698, 0.4752], ["Hf", 0.964, 0.454, 0.7164], ["Hf", 0.2661, 0.3156, 0.5528], ["O", 0.6377, 0.9331, 0.3249], ["Hf", 0.5709, 0.1448, 0.442], ["O", 0.8299, 0.2718, 0.7283], ["O", 0.1628, 0.9577, 0.5413], ["Hf", 0.1684, 0.7985, 0.498], ["O", 0.9696, 0.7526, 0.5076], ["Hf", 0.2648, 0.9015, 0.6367], ["O", 0.6204, 0.0228, 0.8246], ["Hf", 0.562, 0.6604, 0.4245], ["O", 0.0274, 0.2761, 0.3722], ["O", 0.6604, 0.1937, 0.3744], ["O", 0.2942, 0.2427, 0.7219], ["Lu", 0.9771, 0.7359, 0.6962], ["O", 0.712, 0.2292, 0.5838], ["Hf", 0.7494, 0.848, 0.5373], ["Hf", 0.6375, 0.6809, 0.6403], ["O", 0.1024, 0.5728, 0.762], ["Hf", 0.3543, 0.6309, 0.5476], ["O", 0.1758, 0.4911, 0.4275], ["O", 0.1461, 0.7597, 0.5775], ["Hf", 0.9977, 0.2457, 0.2935], ["O", 0.2521, 0.4518, 0.5155], ["O", 0.6977, 0.8589, 0.6128], ["O", 0.4206, 0.0149, 0.3314], ["O", 0.3229, 0.0544, 0.6802], ["H", 0.3491, 0.2765, 0.3076], ["H", 0.7177, 0.2574, 0.2744], ["H", 0.1009, 0.4017, 0.2169], ["H", 0.2988, 0.6657, 0.2962], ["H", 0.0065, 0.2648, 0.8183], ["H", 0.4843, 0.7471, 0.8651], ["H", 0.6735, 0.7966, 0.841], ["H", 0.9093, 0.1288, 0.9176]]}, "structure_after_r2scan": {"lattice_angstrom": [[12.271, 0.0, 0.0], [-6.135, 10.627, 0.0], [0.0, 0.0, 26.761]], "sites_fractional": [["Mo", 0.1784, 0.6594, 0.0664], ["Te", 0.8434, 0.3219, 0.9994], ["Te", 0.8432, 0.3227, 0.1349], ["Mo", 0.3444, 0.9886, 0.0669], ["Te", 0.0099, 0.6564, 0.9996], ["Te", 0.0104, 0.6563, 0.1339], ["Mo", 0.1793, 0.1569, 0.0671], ["Te", 0.8434, 0.8225, 0.9991], ["Te", 0.8434, 0.8222, 0.1346], ["Mo", 0.3455, 0.4885, 0.0667], ["Te", 0.0112, 0.1559, 0.0013], ["Te", 0.0097, 0.1543, 0.1336], ["Mo", 0.5085, 0.8218, 0.0673], ["Te", 0.1772, 0.4897, 0.0002], ["Te", 0.1791, 0.4921, 0.1321], ["Mo", 0.5097, 0.3223, 0.0671], ["Te", 0.1775, 0.9893, 1.0], ["Te", 0.1775, 0.9891, 0.1341], ["Mo", 0.6781, 0.6568, 0.0669], ["Te", 0.3446, 0.3224, 0.9993], ["Te", 0.3443, 0.3228, 0.1348], ["Mo", 0.8423, 0.9868, 0.0669], ["Te", 0.5108, 0.6564, 0.9998], ["Te", 0.5109, 0.6557, 0.1342], ["Mo", 0.6777, 0.1569, 0.0672], ["Te", 0.3447, 0.8236, 0.999], ["Te", 0.3436, 0.8232, 0.1348], ["Mo", 0.844, 0.4882, 0.0668], ["Te", 0.511, 0.1562, 0.9999], ["Te", 0.5103, 0.1558, 0.1344], ["Mo", 0.0092, 0.8229, 0.0669], ["Te", 0.6771, 0.4889, 1.0], ["Te", 0.6775, 0.4892, 0.134], ["Mo", 0.0086, 0.3224, 0.0673], ["Te", 0.6754, 0.9884, 0.0002], ["Te", 0.6765, 0.9889, 0.1343], ["Lu", 0.7865, 0.8316, 0.741], ["O", 0.917, 0.9344, 0.5966], ["O", 0.5365, 0.2031, 0.5149], ["O", 0.0979, 0.9107, 0.6417], ["Hf", 0.514, 0.3598, 0.6137], ["O", 0.6002, 0.3815, 0.3866], ["Hf", 0.8827, 0.0788, 0.4718], ["O", 0.5014, 0.6916, 0.4972], ["O", 0.1686, 0.5277, 0.3341], ["O", 0.7294, 0.6915, 0.5728], ["O", 0.8503, 0.1573, 0.6479], ["O", 0.5563, 0.494, 0.6669], ["O", 0.3471, 0.7973, 0.6498], ["O", 0.053, 0.1457, 0.673], ["O", 0.6143, 0.2642, 0.2727], ["Hf", 0.2781, 0.9626, 0.3965], ["Hf", 0.7848, 0.0382, 0.8228], ["Hf", 0.6431, 0.55, 0.5206], ["O", 0.5812, 0.2797, 0.6614], ["O", 0.8609, 0.5504, 0.7271], ["O", 0.9387, 0.6689, 0.6167], ["O", 0.2765, 0.3894, 0.625], ["O", 0.3764, 0.742, 0.296], ["O", 0.5702, 0.3618, 0.758], ["O", 0.4931, 0.693, 0.8435], ["O", 0.6676, 0.4289, 0.5716], ["O", 0.8536, 0.6595, 0.4026], ["Hf", 0.2474, 0.3774, 0.6951], ["Hf", 0.5313, 0.8488, 0.6407], ["Hf", 0.2436, 0.6871, 0.7169], ["O", 0.5949, 0.0336, 0.6374], ["Hf", 0.2222, 0.4169, 0.3685], ["Hf", 0.85, 0.2681, 0.3878], ["O", 0.4098, 0.5002, 0.3871], ["Lu", 0.4913, 0.6775, 0.7668], ["Hf", 0.3294, 0.1078, 0.5258], ["O", 0.7257, 0.7131, 0.478], ["Hf", 0.7736, 0.4813, 0.4134], ["O", 0.9174, 0.9355, 0.5012], ["O", 0.0869, 0.6149, 0.467], ["O", 0.2216, 0.2638, 0.4074], ["O", 0.5067, 0.8685, 0.5611], ["O", 0.8774, 0.4109, 0.6445], ["O", 0.3303, 0.5543, 0.7231], ["O", 0.4834, 0.4733, 0.564], ["Hf", 0.4551, 0.8712, 0.3464], ["O", 0.08, 0.3606, 0.7138], ["O", 0.9573, 0.1948, 0.7975], ["O", 0.5783, 0.1189, 0.7227], ["Hf", 0.097, 0.1203, 0.3644], ["O", 0.4013, 0.2865, 0.3356], ["O", 0.7908, 0.086, 0.4085], ["O", 0.8418, 0.2498, 0.3147], ["O", 0.0933, 0.2185, 0.5578], ["O", 0.7232, 0.8509, 0.8171], ["Hf", 0.7762, 0.9519, 0.3595], ["Hf", 0.9991, 0.8354, 0.5751], ["O", 0.6973, 0.9098, 0.4735], ["O", 0.1786, 0.8063, 0.7048], ["O", 0.9667, 0.2725, 0.4721], ["Hf", 0.9512, 0.1081, 0.6011], ["O", 0.2463, 0.7836, 0.3796], ["Hf", 0.5194, 0.2099, 0.3339], ["Hf", 0.748, 0.3499, 0.5278], ["Hf", 0.4143, 0.3369, 0.4172], ["O", 0.3495, 0.2237, 0.5872], ["Hf", 0.0151, 0.561, 0.6004], ["O", 0.3846, 0.0186, 0.5804], ["O", 0.7774, 0.7031, 0.6814], ["O", 0.9232, 0.466, 0.3867], ["O", 0.6457, 0.6337, 0.7658], ["Hf", 0.4532, 0.1982, 0.7267], ["O", 0.3318, 0.258, 0.4911], ["O", 0.4145, 0.8123, 0.7539], ["O", 0.1037, 0.8555, 0.4337], ["O", 0.1817, 0.0266, 0.358], ["O", 0.5996, 0.7775, 0.6968], ["Hf", 0.9317, 0.1819, 0.7163], ["O", 0.7085, 0.7768, 0.3814], ["O", 0.9327, 0.4402, 0.5394], ["O", 0.7566, 0.4973, 0.4861], ["O", 0.9321, 0.055, 0.3142], ["O", 0.95, 0.9986, 0.411], ["Hf", 0.1173, 0.6, 0.3904], ["O", 0.323, 0.7615, 0.5001], ["O", 0.9835, 0.8955, 0.7349], ["Hf", 0.0894, 0.455, 0.4971], ["O", 0.4186, 0.1612, 0.413], ["O", 0.8465, 0.0677, 0.8901], ["O", 0.8078, 0.0145, 0.7462], ["Hf", 0.5051, 0.862, 0.472], ["O", 0.5341, 0.4902, 0.4589], ["O", 0.1656, 0.5642, 0.5631], ["O", 0.1066, 0.5758, 0.6643], ["O", 0.4579, 0.6623, 0.6123], ["O", 0.8237, 0.0597, 0.5448], ["O", 0.481, 0.7647, 0.4054], ["O", 0.1707, 0.2742, 0.3124], ["O", 0.6063, 0.0477, 0.4936], ["Lu", 0.1462, 0.0491, 0.7], ["O", 0.4724, 0.9634, 0.4165], ["Hf", 0.9216, 0.8114, 0.4471], ["Hf", 0.6793, 0.5207, 0.7264], ["O", 0.0299, 0.3262, 0.2305], ["O", 0.3925, 0.0752, 0.7832], ["Hf", 0.7177, 0.2216, 0.6617], ["Hf", 0.4943, 0.9964, 0.7752], ["Hf", 0.5579, 0.0577, 0.5644], ["O", 0.7505, 0.2987, 0.4544], ["O", 0.3176, 0.9745, 0.475], ["Hf", 0.9667, 0.4605, 0.7151], ["Hf", 0.2791, 0.3353, 0.5528], ["O", 0.6324, 0.9427, 0.3266], ["Hf", 0.5646, 0.1444, 0.4434], ["O", 0.8322, 0.2756, 0.7261], ["O", 0.1559, 0.9706, 0.5392], ["Hf", 0.167, 0.7966, 0.4981], ["O", 0.9685, 0.7429, 0.5087], ["Hf", 0.2629, 0.903, 0.6364], ["O", 0.6287, 0.0407, 0.8232], ["Hf", 0.5624, 0.661, 0.4252], ["O", 0.0202, 0.2771, 0.3711], ["O", 0.651, 0.1968, 0.3747], ["O", 0.3035, 0.2528, 0.7181], ["Lu", 0.9769, 0.7412, 0.6937], ["O", 0.71, 0.2253, 0.5829], ["Hf", 0.7478, 0.8559, 0.5379], ["Hf", 0.6317, 0.6762, 0.6363], ["O", 0.1039, 0.5806, 0.7608], ["Hf", 0.3591, 0.6512, 0.5496], ["O", 0.1727, 0.4909, 0.4272], ["O", 0.1508, 0.7732, 0.5756], ["Hf", 0.9883, 0.2387, 0.2939], ["O", 0.2671, 0.4714, 0.5153], ["O", 0.6867, 0.856, 0.6098], ["O", 0.4093, 0.0167, 0.3329], ["O", 0.3251, 0.0592, 0.6788], ["H", 0.3346, 0.2788, 0.3139], ["H", 0.6925, 0.2659, 0.266], ["H", 0.0913, 0.4067, 0.2173], ["H", 0.2966, 0.6641, 0.2964], ["H", 0.0084, 0.2695, 0.8168], ["H", 0.4564, 0.6872, 0.8755], ["H", 0.6529, 0.7883, 0.8389], ["H", 0.9129, 0.0966, 0.9144]]}, "definitions": "The barrier for holes is the channel's valence edge less the insulator's, and that for electrons is the insulator's conduction edge less the channel's. By our own rule, the glass's valence edge passes over one filled level for every 20 anions, which in oxides usually puts it 0.2 to 0.7 eV under the highest, and with nitrogen can put it further. Its conduction edge passes over up to as many empty levels that are spread over fewer than ten atoms.", "run_times": ["r²SCAN and HSE06 on the channel in our DFT code, 2 runs (3 to 12 atoms): 17 to 235 s each on 16 vCPUs (AMD EPYC, Intel Xeon).", "melt, quench and vibrations of the glass with PET-MAD, 6 runs (106 atoms): 2,102 to 2,278 s each on 4 vCPUs (AMD EPYC).", "r²SCAN relaxation of the glass in our DFT code, 6 runs (106 atoms): 373 to 878 s each on 16 vCPUs (AMD EPYC, Intel Xeon).", "levels of the glass in our DFT code, once with HSE06 and twice with dielectric-dependent PBE0, 6 runs (106 atoms): 499 to 894 s each on 16 vCPUs (AMD EPYC, Intel Xeon).", "melt and quench of the film with PET-MAD, 16 runs (145 atoms): 1,358 to 2,782 s each on 4 vCPUs (AMD EPYC, Intel Xeon).", "relaxation of the sheet on the film with PET-MAD and D3, 16 runs (181 atoms): 408 to 820 s each on 4 vCPUs (AMD EPYC, Intel Xeon).", "r²SCAN+rVV10 relaxation of the stack in our DFT code, 16 runs (181 atoms): 124 to 483 s each on 16 vCPUs (AMD EPYC, Intel Xeon)."]}